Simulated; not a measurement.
{"formula": "InSbS3", "space_group": "C2/m", "property": "Bader charges", "method": {"name": "r²SCAN+rVV10, with Bader's analysis of the density", "program": "our DFT code", "known_error": "In our tests on over 100 crystals, our DFT code's and VASP's mean charges of an element differed by 0.01 e in the median, and by about 0.3 e at most, in perchlorates, where our DFT code's match a calculation with all the electrons."}, "notes": ["Sites are numbered by element in the order of the structure's list, and are given only where an element's atoms differ by 0.05 e or more.", "A Bader charge is not an oxidation state: in a salt it's usually smaller, and in an alloy it also counts how the atoms share the space.", "Our own script averages the atoms' charges, and gives any maximum of the density on a bond between two like atoms of a non-metal or metalloid to those atoms.", "The values leave out spin–orbit coupling.", "The remaining notes are on the crystal's structure and ground state.", "The gap in r²SCAN+rVV10 is typically 20 to 30% too narrow, by our tests."], "caution": "The crystal's structure or ground state is in some doubt; see the notes after the results.", "values": {"mean_charges_e": {"In": 1.37, "Sb": 1.25, "S": -0.87}, "charges_of_unlike_sites_e": {"S1": -0.98, "S2": -0.81, "S3": -0.84}, "mean_basin_volumes_Å3": {"In": 17.1, "Sb": 20.7, "S": 28.0}}, "structure": {"cell": {"a": 18.943, "b": 3.984, "c": 6.471, "beta": 93.37}, "sites": [["In", "4i", 0.1053, 0, 0.0679], ["Sb", "4i", 0.4043, 0, 0.4342], ["S", "4i", 0.0165, 0, 0.7559], ["S", "4i", 0.1734, 0, 0.4185], ["S", "4i", 0.3317, 0, 0.0951]], "relaxed_in": "r²SCAN+rVV10", "starting_structure": "a calculated one from the Alexandria database"}, "ground_state": {"method": "r²SCAN+rVV10", "program": "our DFT code", "energy_above_hull_meV_per_atom": 99, "magnetic_order": "none"}, "notes_on_the_results": {"notes": ["The remaining notes are on the crystal's structure and ground state.", "The crystal lies 99 meV per atom above another structure of this formula, one from the Materials Project in space group Pnma."]}, "run_times": {"this_property": ["Our DFT code, r²SCAN+rVV10 single point with Bader charges (10 atoms, 160 k-points): 11 s on 16 vCPUs (AMD EPYC)."]}}